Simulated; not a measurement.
{"formula": "CaAl2O4", "space_group": "P6_3", "property": "elastic stiffness", "method": {"name": "r²SCAN, from the stresses under strains of about 1% with the atoms relaxed, at 0 K", "program": "dft", "known_error": "In our tests of r²SCAN on semiconductors and insulators without moments, the bulk modulus was typically 6% from the measured one (167 crystals), and the shear modulus 4%, mostly too high (57)."}, "notes": ["The constants are the independent ones, in Voigt's notation, with x along a and y in the plane of a and b.", "The first three moduli are a polycrystal's, as Hill's means of Reuss's and Voigt's bounds, and they give the sound speeds and the Debye temperature. The hydrostatic bulk modulus is a single crystal's, in the limit of zero pressure. The minimum conductivity is Cahill's estimate of what vibrations alone would carry in the same solid fully disordered, at high temperature, and isn't the crystal's.", "An elastically stable crystal can still have unstable vibrations.", "The remaining notes are on the crystal's structure and ground state.", "A real form can lie above another if it is made at high pressure or temperature. DFT can also misrank two forms, as r²SCAN puts rutile above anatase, and hcp Co above bcc.", "The gap in r²SCAN is typically 20 to 30% too narrow, by our tests."], "caution": "The crystal's structure or ground state is in some doubt; see the notes after the results.", "structure": {"cell": {"a": 8.743, "c": 8.096}, "sites": [["Ca", "2a", 0, 0, 0], ["Ca", "2b", "1/3", "2/3", 0.0032], ["Ca", "2b", "1/3", "2/3", 0.5707], ["Al", "6c", 0.0207, 0.3393, 0.7051], ["Al", "6c", 0.0278, 0.3419, 0.3118], ["O", "6c", 0.0985, 0.5531, 0.7871], ["O", "6c", 0.111, 0.2244, 0.8034], ["O", "6c", 0.1214, 0.3836, 0.5093], ["O", "6c", 0.2081, 0.7908, 0.177]], "relaxed_in": "r²SCAN", "starting_structure": "a calculated one from the Materials Project"}, "values": {"bulk_modulus_GPa": 84.8, "shear_modulus_GPa": 46.3, "young_modulus_GPa": 118, "poisson_ratio": 0.27, "elastically_stable": true, "elastic_constants_GPa": {"C11": 176, "C12": 83.4, "C13": 40.1, "C33": 116, "C44": 43.1}, "density_g_per_cm3": 2.94, "hydrostatic_bulk_modulus_GPa": 81.2, "bulk_modulus_bounds_GPa": [81.2, 88.4], "shear_modulus_bounds_GPa": [45.8, 46.9], "universal_anisotropy_index": 0.21, "bulk_over_shear_modulus": 1.83, "young_moduli_along_x_y_z_GPa": [133, 133, 103], "linear_compressibilities_along_x_y_z_per_TPa": [2.82, 2.82, 6.68], "longitudinal_sound_speed_km_per_s": 7.06, "transverse_sound_speed_km_per_s": 3.97, "mean_sound_speed_km_per_s": 4.42, "debye_temperature_K": 563, "minimum_lattice_thermal_conductivity_W_per_m_K": 1.5}, "measured": ["Measured on CaAl2O4 (P21/c): density 2.98 g/cm³ (printed as relative density).", "Measured on CaAl2O4 (P21/c): density 2.98 g/cm³."], "ground_state": {"method": "r²SCAN", "program": "dft", "energy_above_hull_meV_per_atom": 20, "magnetic_order": "none"}, "notes_on_the_results": {"notes": ["The remaining notes are on the crystal's structure and ground state.", "The crystal lies 20 meV per atom above another structure of this formula, one from the Materials Project in space group P2_1/m."]}, "run_times": {"this_property": ["r²SCAN relaxation in a fixed cell for the elastic constants, 5 runs (42 atoms, 4×4×4 k-mesh): from 28 s (3 steps) to 4.0 min (5 steps) on 16 vCPUs, summing to 9.7 min."]}}